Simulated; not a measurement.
{"formula": "Cu12Sb4S13", "space_group": "I-43m", "property": "a calculation that gave no result", "of": "the paramagnet's gap, local moments and mass enhancement, from its d electrons' repulsion", "method": {"name": "DFT+DMFT, starting from the crystal as relaxed in r²SCAN", "program": "Quantum ESPRESSO 7.5", "settings": {"double_counting": "fixed", "kelvin": 600, "anion_u": true}, "in_general": "Dynamical mean-field theory solves open d shells' density–density repulsion by quantum Monte Carlo, without magnetic order, spin–orbit coupling or correlations between atoms. It starts from DFT, with a fixed U lowering anions' p levels. U is from linear response (±0.5 eV), and J 70% of the atom's. Gaps are mostly within 1 eV of measurement (Fe₂O₃'s is nearly doubled), γ within about threefold. Some Mott insulators stay metallic. Its bands are r²SCAN's, or PBEsol's if that loop fails, lets a d count run away or loses a high spin. In our tests its gaps on r²SCAN's and PBEsol's bands differed by up to about 0.8 eV, either way. On r²SCAN's its γ was lower in 9 of 10 metals, typically by 15%, and so further below measurement in 8. On r²SCAN's bands over a third of the high-spin oxides of Mn, Fe and Co didn't settle, and so got no values. On PBEsol's, the fluoride MnF₂'s gap is 2 to 4 eV too narrow. Quantum ESPRESSO gives the bands and U. TRIQS gives the orbitals and lattice sums, and w2dynamics the Monte Carlo, which TRIQS repeats. Our own scripts run the loop, fit the self-energy, and derive gaps, masses and γ."}, "notes": ["Its times may leave out other runs that it had begun."], "structure": {"cell": {"a": 10.306}, "sites": [["Cu", "12d", 0.25, 0.5, 0], ["Cu", "12e", 0.2222, 0, 0], ["Sb", "8c", 0.2286, 0.2286, 0.2286], ["S", "2a", 0, 0, 0], ["S", "24g", 0.1163, 0.1163, 0.635]], "relaxed_in": "r²SCAN", "starting_structure": "a measured one from the Crystallography Open Database"}, "notes_on_the_results": {"notes": ["In PBEsol without spin, the d shells of Cu1 and Cu2 have under 0.15 states in the nearest 1.5 eV of the filled bands or of the empty ones. That is this method's cut-off, so it finds no open shell to correlate."]}, "run_times": {"this_calculation": ["Quantum ESPRESSO, PBEsol ground state with its orbital projections (29 atoms): 62 s on 16 vCPUs (Intel Xeon)."]}}